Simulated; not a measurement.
{"material": "I-42d AgInSe₂(101) on P4₂/ncm AuBr(001)", "family": "junctions of semiconductors and insulators", "design": {"substrate": "AuBr", "film": "AgInSe2", "fit": 1}, "method": "One abrupt interface between two stoichiometric slabs in vacuum, at 0 K, with the film strained to the substrate. Indices are on the axes of each space group's standard setting. Each crystal was relaxed beforehand in r²SCAN+rVV10 in VASP. The learned potential PET-MAD ranked its faces and endings, and with D3 chose the arrangement, and but for magnetic metals and some other magnets set the film's thinning and inner displacements and each slab's far face, which DFT holds as they are. r²SCAN+rVV10 in our DFT code (PAW, 480 eV, dipole correction) relaxed up to 6 Å on each side of the interface, and the same atoms of each slab alone, for up to three pairs of endings. The values are those of the pair with the highest work of separation less the cost of its two cuts, which is the potential's less what the bare slabs gain in DFT. Band edges are those of the unstrained bulk crystals in HSE06, plus any spin–orbit shift from r²SCAN in VASP, lined up by the atoms' potentials in each slab's middle, and followed to the interface along any field there.", "check_against_measurements": {"summary": "The valence offsets were compared with published measurements on 103 pairs, whatever face was measured, and the conduction offsets on 40, many of them derived from measured gaps. They were 0.91 and 0.93 eV off (root mean square). Half of the valence offsets were within 0.38 eV, but 19 missed by over 1 eV, and the worst by 3.9 eV. Sorted afterwards, those with a face that is said to be made neutral by a partly filled plane, or with a warning of a field, did no better than predicting no change, and those with a gap of over 6 eV were about 1.2 eV off. The work and the dipole are unchecked. About a fifth of the library was added after this comparison: most of its magnets, ordered alloys and semimetals, every crystal of over 24 atoms, and those with Pr, Nd or a noble gas.", "properties": {"valence offset": {"bar": "missed, with a mean error in a change of 0.92 eV, against a bar of 0.35 and 1.76 for predicting no change", "least_change_taken_as_resolved": "0.95 eV"}, "conduction offset": {"bar": "missed, with a mean error in a change of 0.70 eV, against a bar of 0.35 and 1.42 for predicting no change", "least_change_taken_as_resolved": "0.95 eV"}}}, "known_limit": "Our DFT code often warns that a k-mesh, which is shifted off Γ, lacks the crystal's symmetry. For 107 bulk crystals with that warning, the HSE06 gaps were within 0.1 eV of VASP's. Its effect on the slabs is untested.", "warnings": ["Nothing tests how far the two crystals would react in time, or whether this interface could be grown. Other faces, endings or oxygen contents can give very different values."], "caution": "Some of these results are doubtful; see the notes after them.", "substrate": {"formula": "AuBr", "space_group": "P4_2/ncm", "lattice_lengths_A": [4.184, 4.184, 12.564], "face": "(001)", "cells_in_the_ending": 1, "outer_planes_before_relaxing": "Br, Au₂ at 2.0 Å", "on_the_relaxed_bare_face": "each element's outermost atom lies at a depth of 0.0 Å for Br and 2.0 Å for Au", "hse06_gap_eV": 2.5, "r2scan_rvv10_gap_without_spin_orbit_coupling_eV": 1.82, "spin_orbit_coupling_included": true, "bare_ionisation_energy_eV": 5.8, "bare_electron_affinity_eV": 3.3}, "film": {"formula": "AgInSe2", "space_group": "I-42d", "lattice_lengths_A": [6.128, 6.128, 11.779], "face": "(101)", "cells_in_the_ending": 1, "outer_planes_before_relaxing": "Ag, Se at 0.7 Å, Ag at 1.4 Å, Se at 2.1 Å", "on_the_relaxed_bare_face": "each element's outermost atom lies at a depth of 0.0 Å for Se, 0.7 Å for Ag and 2.3 Å for In", "note": "The lattice lengths are the unstrained crystal's, and the bare levels the strained film's.", "hse06_gap_eV": 0.88, "r2scan_rvv10_gap_without_spin_orbit_coupling_eV": 0.36, "spin_orbit_coupling_included": true, "bare_ionisation_energy_eV": 5.82, "bare_electron_affinity_eV": 4.94}, "fit": "3 cells of AgInSe₂(101) on 7 of AuBr(001), with [010] along [110], in 122.5 Å² and 204 atoms; the film is strained by +4.0% and −3.5% in the plane and +0.3% along its normal", "values": {"valence_offset_eV": 0.09, "conduction_offset_eV": -1.53, "work_of_separation_J_per_m2": 0.17, "shortest_distance_across_A": 3.29, "interface_dipole_eV": 0.11, "alignment": "between types I and II, as the two valence edges are nearly level"}, "standard_errors": {"work_of_separation_J_per_m2": 0.01, "valence_offset_eV": 0.1, "conduction_offset_eV": 0.1, "interface_dipole_eV": 0.03, "shortest_distance_across_A": 0.01}, "definitions": {"valence_offset_eV": "The film's valence edge less the substrate's.", "conduction_offset_eV": "The film's conduction edge less the substrate's.", "work_of_separation_J_per_m2": "The energy to part the interface into two relaxed slabs, with the film still strained.", "shortest_distance_across_A": "The shortest distance between an atom of the substrate and one of the film.", "interface_dipole_eV": "How far joining raises the film's levels against the substrate's, from where a common vacuum level puts them.", "standard_errors": "Rough allowances for tied endings, a field in a slab, charge in r²SCAN's bands or a semimetal's gap on the k-mesh. They aren't statistical, and leave out the method's own error."}, "search": ["the learned potential PET-MAD, with D3's dispersion, relaxed 32 placings of 2 pairs of endings, and has a work of separation of 0.19 J/m² for this one", "AuBr ends, before relaxing and in one cell of its face, in Br, Au₂ at 2.0 Å", "AgInSe₂ ends, before relaxing and in one cell of its face, in Ag, Se at 0.7 Å, Ag at 1.4 Å, Se at 2.1 Å"], "other_endings": ["in the same DFT with AgInSe₂ ending in Se, In at 0.7 Å, Se at 1.3 Å, In at 2.0 Å, which ranks 0.02 J/m² behind: valence offset −0.11 eV, conduction offset −1.73 eV, dipole +0.05 eV and work of separation 0.16 J/m², with a bare ionisation energy of 5.96 eV for AgInSe₂ and Se–Br nearest across (its joined cell's furthest atom, of In, moved 0.94 Å)", "another pair of endings ties with the first, in this ranking or in the potential's alone, so its values could have come first"], "bonding": "shortest distance across 3.29 Å (Se–Br, the film's atom first); contacts within 1.17 times their covalent radii and 0.7 Å of both atoms' shortest: none", "structure": {"cell_A": [[4.184, 4.184, 0.0], [-16.735, 12.551, 0.0], [0.0, 0.0, 60.48]], "symbols": "Br Au Au Br Br Au Au Br Br Au Au Br Br Au Au Br Br Au Au Br Br Au Au Br Br Au Au Br Br Au Au Br Br Au Au Br Br Au Au Br Br Au Au Br Br Au Au Br Br Au Au Br Br Au Au Br Br Au Au Br Br Au Au Br Br Au Au Br Br Au Au Br Br Au Au Br Br Au Au Br Br Au Au Br Se In Se In Se Ag Se Ag Se In Se In Se Ag Se Ag Se In Se In Se Ag Se Ag Se In Se In Se Ag Se Ag Se In Se In Se Ag Se Ag Se In Se In Se Ag Se Ag Se In Se In Se Ag Se Ag Se In Se In Se Ag Se Ag Se In Se In Se Ag Se Ag Se In Se In Se Ag Se Ag Se In Se In Se Ag Se Ag Se In Se In Se Ag Se Ag Se In Se In Se Ag Se Ag Se In Se In Se Ag Se Ag Se In Se In Se Ag Se Ag", "substrate_atoms": 84, "positions_from_the_learned_potential_A": [[-12.55, 14.64, 7.69], [-11.5, 13.59, 9.68], [-13.59, 11.5, 9.68], [-10.46, 12.54, 11.67], [-12.55, 14.64, 13.97], [-9.41, 13.6, 15.96], [-11.5, 15.69, 15.96], [-10.46, 12.55, 17.94], [-12.6, 14.53, 20.34], [-11.57, 13.48, 22.34], [-13.68, 11.39, 22.13], [-10.46, 12.54, 24.38], [-8.37, 10.46, 7.69], [-7.32, 9.41, 9.68], [-9.41, 7.31, 9.68], [-6.27, 8.36, 11.67], [-8.37, 10.46, 13.97], [-5.23, 9.41, 15.96], [-7.32, 11.5, 15.96], [-6.28, 8.37, 17.94], [-8.3, 10.53, 20.35], [-7.23, 9.47, 22.32], [-9.34, 7.4, 22.17], [-6.22, 8.35, 24.31], [-12.55, 10.46, 7.69], [-11.5, 9.41, 9.68], [-9.41, 11.5, 9.68], [-10.46, 8.36, 11.67], [-12.55, 10.46, 13.97], [-9.41, 9.41, 15.96], [-11.5, 11.5, 15.96], [-10.46, 8.37, 17.94], [-12.57, 10.47, 20.12], [-11.44, 9.53, 22.1], [-9.34, 11.61, 22.33], [-10.33, 8.6, 24.1], [-4.18, 6.27, 7.69], [-3.14, 5.22, 9.68], [-1.04, 7.31, 9.68], [-2.09, 4.18, 11.67], [-4.18, 6.28, 13.97], [-1.05, 5.23, 15.96], [-3.14, 7.32, 15.96], [-2.09, 4.18, 17.94], [-4.22, 6.3, 20.26], [-3.09, 5.23, 22.18], [-1.03, 7.35, 22.26], [-1.95, 4.16, 24.11], [-4.18, 10.46, 7.69], [-3.14, 9.41, 9.68], [-5.23, 7.31, 9.68], [-2.09, 8.36, 11.67], [-4.18, 10.46, 13.97], [-5.23, 5.23, 15.96], [-7.32, 7.32, 15.96], [-2.09, 8.37, 17.94], [-8.35, 6.27, 20.21], [-3.17, 9.4, 22.22], [-5.25, 7.3, 22.28], [-2.14, 8.38, 24.23], [0.0, 2.09, 7.69], [-15.69, 13.59, 9.68], [-13.59, 15.68, 9.68], [-14.64, 12.54, 11.67], [0.0, 2.09, 13.97], [-13.6, 13.6, 15.96], [1.05, 3.14, 15.96], [-14.64, 12.55, 17.94], [0.03, 2.03, 20.14], [-15.76, 13.47, 22.15], [-13.69, 15.59, 22.3], [-14.81, 12.32, 24.13], [0.0, 6.27, 7.69], [1.05, 5.22, 9.68], [-1.04, 3.13, 9.68], [2.09, 4.18, 11.67], [0.0, 6.28, 13.97], [-1.05, 1.05, 15.96], [-3.14, 3.14, 15.96], [2.09, 4.18, 17.94], [0.04, 6.29, 20.29], [1.1, 5.24, 22.27], [-0.96, 3.12, 22.11], [2.04, 4.14, 24.3], [-10.67, 11.65, 52.79], [1.12, 1.2, 51.48], [-14.78, 11.36, 51.9], [-12.37, 11.06, 50.97], [-7.56, 12.81, 50.08], [-11.91, 15.17, 49.67], [-11.82, 12.6, 48.91], [-9.34, 12.15, 48.21], [-15.76, 12.45, 47.49], [-13.27, 12.01, 46.83], [-8.64, 13.7, 46.16], [-13.12, 16.04, 45.48], [-12.68, 13.55, 44.83], [-10.18, 13.06, 44.1], [0.05, 0.79, 43.43], [-14.17, 12.86, 42.75], [-13.68, 10.37, 42.03], [-11.19, 9.93, 41.38], [-13.53, 14.41, 40.7], [-11.05, 13.96, 40.02], [-10.6, 11.47, 39.37], [-15.08, 13.77, 38.65], [-14.6, 11.26, 37.97], [-12.09, 10.78, 37.3], [2.34, 2.71, 36.58], [-11.9, 14.82, 35.92], [-11.45, 12.33, 35.25], [-8.97, 11.88, 34.57], [-15.5, 12.18, 33.92], [-13.0, 11.69, 33.2], [-8.34, 13.36, 32.52], [-12.8, 15.67, 31.84], [-12.32, 13.2, 31.12], [-9.84, 12.87, 30.44], [0.47, 0.6, 29.91], [-13.8, 12.77, 29.0], [-13.24, 10.21, 28.45], [3.28, 3.53, 28.19], [-13.66, 14.01, 26.78], [-11.23, 14.14, 27.25], [-3.7, 8.86, 52.79], [-8.64, 10.96, 51.48], [-7.81, 8.58, 51.9], [-5.39, 8.27, 50.97], [-4.78, 5.83, 50.08], [-9.12, 8.19, 49.67], [-4.85, 9.81, 48.91], [-6.55, 5.18, 48.21], [-8.79, 9.66, 47.49], [-6.3, 9.22, 46.83], [-5.85, 6.73, 46.16], [-10.34, 9.07, 45.48], [-5.71, 10.76, 44.83], [-7.39, 6.09, 44.1], [-9.71, 10.55, 43.43], [-7.19, 10.07, 42.75], [-6.71, 7.58, 42.03], [-4.22, 7.14, 41.38], [-6.56, 11.62, 40.7], [-8.26, 6.99, 40.02], [-3.63, 8.68, 39.37], [-8.1, 10.98, 38.65], [-7.63, 8.47, 37.97], [-5.11, 7.99, 37.3], [-7.42, 12.47, 36.58], [-9.11, 7.85, 35.92], [-4.48, 9.54, 35.25], [-6.18, 4.91, 34.57], [-8.52, 9.39, 33.92], [-6.02, 8.9, 33.2], [-5.55, 6.39, 32.52], [-10.01, 8.7, 31.84], [-5.38, 10.41, 31.14], [-7.07, 5.87, 30.47], [-9.39, 10.34, 29.88], [-6.91, 9.9, 29.08], [-6.33, 7.37, 28.47], [-10.73, 9.0, 28.15], [-6.78, 11.05, 26.81], [-8.55, 7.11, 27.33], [-0.91, 1.89, 52.79], [-1.67, 8.17, 51.48], [-0.84, 5.79, 51.9], [1.58, 5.48, 50.97], [2.2, 3.04, 50.08], [-2.14, 5.4, 49.67], [-2.06, 2.83, 48.91], [0.43, 2.39, 48.21], [-1.82, 6.87, 47.49], [0.68, 6.43, 46.83], [1.12, 3.94, 46.16], [-3.36, 6.28, 45.48], [-2.92, 3.79, 44.83], [-0.42, 3.3, 44.1], [-2.73, 7.76, 43.43], [-0.22, 7.28, 42.75], [0.26, 4.79, 42.03], [2.76, 4.35, 41.38], [-3.77, 4.65, 40.7], [-1.28, 4.2, 40.02], [-0.84, 1.71, 39.37], [-5.31, 4.01, 38.65], [-0.66, 5.68, 37.97], [1.86, 5.2, 37.3], [-4.63, 5.5, 36.58], [-2.14, 5.06, 35.92], [-1.69, 2.57, 35.25], [0.8, 2.12, 34.57], [-1.55, 6.6, 33.92], [0.95, 6.12, 33.2], [1.42, 3.6, 32.52], [-3.03, 5.91, 31.84], [-2.56, 3.43, 31.14], [-0.08, 3.09, 30.45], [-2.39, 7.55, 29.91], [0.09, 7.13, 29.08], [0.67, 4.61, 28.46], [-3.78, 6.27, 28.21], [-4.0, 4.16, 26.85], [-1.59, 4.4, 27.41]], "relaxed_positions_A": [[-12.55, 14.64, 7.69], [-11.5, 13.59, 9.68], [-13.59, 11.5, 9.68], [-10.46, 12.54, 11.67], [-12.55, 14.64, 13.97], [-9.41, 13.6, 15.96], [-11.5, 15.69, 15.96], [-10.46, 12.55, 17.94], [-12.61, 14.53, 20.33], [-11.57, 13.48, 22.32], [-13.68, 11.4, 22.12], [-10.46, 12.55, 24.35], [-8.37, 10.46, 7.69], [-7.32, 9.41, 9.68], [-9.41, 7.31, 9.68], [-6.27, 8.36, 11.67], [-8.37, 10.46, 13.97], [-5.23, 9.41, 15.96], [-7.32, 11.5, 15.96], [-6.28, 8.37, 17.94], [-8.29, 10.54, 20.34], [-7.23, 9.47, 22.31], [-9.34, 7.4, 22.17], [-6.23, 8.36, 24.3], [-12.55, 10.46, 7.69], [-11.5, 9.41, 9.68], [-9.41, 11.5, 9.68], [-10.46, 8.36, 11.67], [-12.55, 10.46, 13.97], [-9.41, 9.41, 15.96], [-11.5, 11.5, 15.96], [-10.46, 8.37, 17.94], [-12.57, 10.47, 20.12], [-11.45, 9.52, 22.1], [-9.35, 11.61, 22.32], [-10.35, 8.58, 24.09], [-4.18, 6.27, 7.69], [-3.14, 5.22, 9.68], [-1.04, 7.31, 9.68], [-2.09, 4.18, 11.67], [-4.18, 6.28, 13.97], [-1.05, 5.23, 15.96], [-3.14, 7.32, 15.96], [-2.09, 4.18, 17.94], [-4.22, 6.3, 20.26], [-3.1, 5.23, 22.18], [-1.04, 7.35, 22.25], [-1.97, 4.15, 24.11], [-4.18, 10.46, 7.69], [-3.14, 9.41, 9.68], [-5.23, 7.31, 9.68], [-2.09, 8.36, 11.67], [-4.18, 10.46, 13.97], [-5.23, 5.23, 15.96], [-7.32, 7.32, 15.96], [-2.09, 8.37, 17.94], [-8.35, 6.27, 20.21], [-3.17, 9.4, 22.22], [-5.25, 7.3, 22.28], [-2.14, 8.38, 24.22], [0.0, 2.09, 7.69], [-15.69, 13.59, 9.68], [-13.59, 15.68, 9.68], [-14.64, 12.54, 11.67], [0.0, 2.09, 13.97], [-13.6, 13.6, 15.96], [1.05, 3.14, 15.96], [-14.64, 12.55, 17.94], [0.03, 2.03, 20.13], [-15.76, 13.48, 22.14], [-13.69, 15.59, 22.3], [-14.8, 12.33, 24.11], [0.0, 6.27, 7.69], [1.05, 5.22, 9.68], [-1.04, 3.13, 9.68], [2.09, 4.18, 11.67], [0.0, 6.28, 13.97], [-1.05, 1.05, 15.96], [-3.14, 3.14, 15.96], [2.09, 4.18, 17.94], [0.04, 6.3, 20.29], [1.1, 5.23, 22.26], [-0.97, 3.12, 22.1], [2.04, 4.15, 24.29], [-10.67, 11.65, 52.8], [1.12, 1.2, 51.49], [-14.78, 11.37, 51.91], [-12.37, 11.06, 50.98], [-7.56, 12.81, 50.09], [-11.91, 15.17, 49.68], [-11.82, 12.6, 48.92], [-9.34, 12.15, 48.22], [-15.76, 12.45, 47.5], [-13.27, 12.01, 46.85], [-8.64, 13.71, 46.17], [-13.13, 16.05, 45.49], [-12.68, 13.55, 44.84], [-10.18, 13.07, 44.12], [0.05, 0.79, 43.44], [-14.17, 12.86, 42.76], [-13.68, 10.37, 42.05], [-11.19, 9.93, 41.39], [-13.53, 14.42, 40.72], [-11.05, 13.97, 40.04], [-10.6, 11.48, 39.39], [-15.08, 13.78, 38.66], [-14.6, 11.26, 37.99], [-12.09, 10.78, 37.31], [2.34, 2.71, 36.59], [-11.9, 14.82, 35.94], [-11.45, 12.34, 35.26], [-8.97, 11.89, 34.58], [-15.5, 12.18, 33.93], [-13.0, 11.7, 33.21], [-8.34, 13.37, 32.53], [-12.8, 15.68, 31.86], [-12.31, 13.2, 31.13], [-9.83, 12.86, 30.45], [0.47, 0.59, 29.91], [-13.79, 12.75, 29.03], [-13.25, 10.2, 28.45], [3.28, 3.56, 28.18], [-13.67, 14.01, 26.8], [-11.25, 14.18, 27.27], [-3.7, 8.86, 52.8], [-8.64, 10.96, 51.49], [-7.81, 8.58, 51.91], [-5.39, 8.27, 50.98], [-4.78, 5.84, 50.09], [-9.12, 8.2, 49.68], [-4.85, 9.81, 48.92], [-6.55, 5.18, 48.22], [-8.79, 9.66, 47.5], [-6.3, 9.22, 46.85], [-5.85, 6.73, 46.17], [-10.34, 9.07, 45.49], [-5.71, 10.77, 44.84], [-7.39, 6.1, 44.12], [-9.71, 10.55, 43.44], [-7.19, 10.08, 42.76], [-6.71, 7.58, 42.05], [-4.22, 7.14, 41.39], [-6.56, 11.63, 40.72], [-8.26, 7.0, 40.04], [-3.63, 8.69, 39.39], [-8.1, 10.99, 38.66], [-7.63, 8.48, 37.99], [-5.11, 8.0, 37.31], [-7.42, 12.47, 36.59], [-9.11, 7.85, 35.94], [-4.48, 9.55, 35.26], [-6.18, 4.92, 34.58], [-8.52, 9.4, 33.93], [-6.02, 8.91, 33.21], [-5.55, 6.4, 32.53], [-10.01, 8.71, 31.86], [-5.37, 10.41, 31.14], [-7.06, 5.86, 30.48], [-9.38, 10.33, 29.88], [-6.9, 9.88, 29.1], [-6.34, 7.36, 28.47], [-10.73, 9.03, 28.14], [-6.79, 11.05, 26.83], [-8.56, 7.13, 27.35], [-0.91, 1.89, 52.8], [-1.67, 8.17, 51.49], [-0.84, 5.79, 51.91], [1.58, 5.48, 50.98], [2.2, 3.05, 50.09], [-2.14, 5.41, 49.68], [-2.06, 2.84, 48.92], [0.43, 2.39, 48.22], [-1.82, 6.87, 47.5], [0.68, 6.43, 46.85], [1.12, 3.95, 46.17], [-3.36, 6.29, 45.49], [-2.92, 3.79, 44.84], [-0.42, 3.31, 44.12], [-2.73, 7.77, 43.44], [-0.22, 7.29, 42.76], [0.26, 4.79, 42.05], [2.76, 4.35, 41.39], [-3.77, 4.65, 40.72], [-1.28, 4.21, 40.04], [-0.84, 1.71, 39.39], [-5.31, 4.02, 38.66], [-0.66, 5.69, 37.99], [1.86, 5.21, 37.31], [-4.63, 5.5, 36.59], [-2.14, 5.06, 35.94], [-1.69, 2.58, 35.26], [0.8, 2.13, 34.58], [-1.55, 6.61, 33.93], [0.95, 6.12, 33.21], [1.42, 3.61, 32.53], [-3.03, 5.92, 31.86], [-2.55, 3.44, 31.15], [-0.07, 3.09, 30.47], [-2.39, 7.54, 29.9], [0.1, 7.12, 29.1], [0.66, 4.6, 28.47], [-3.78, 6.31, 28.19], [-4.0, 4.16, 26.87], [-1.59, 4.42, 27.41]], "largest_force_eV_per_A": 0.019}, "notes_on_the_results": {"warnings": ["The joined cell has rearranged, moving an atom of Ag in AgInSe₂ by 1.3 Å, and another search could end elsewhere.", "The calculated cell of AuBr differs in shape from its measured one by over 5%, so the fit and the strains may not be the real crystal's.", "Alone, the slab of AgInSe₂ has rearranged, moving an atom of Ag by 1.3 Å, much as in the joined cell. Its bare levels are that slab's, and the work is measured against it."]}, "run_times": ["structure search with the learned potential PET-MAD and D3 (204 atoms): 404 s on 16 vCPUs (AMD EPYC).", "r²SCAN+rVV10 potentials and edges of a bulk crystal in our DFT code, 2 runs (8 atoms): 5 to 7 s each on 16 vCPUs (AMD EPYC).", "HSE06 band edges of a bulk crystal in our DFT code, 2 runs (8 atoms): 9 to 14 s each on 16 vCPUs (AMD EPYC).", "r²SCAN+rVV10 relaxation of a slab in our DFT code, 2 runs (204 atoms): 857 to 891 s each on 60 vCPUs (Intel Xeon).", "r²SCAN+rVV10 single point of a slab in our DFT code, 2 runs (204 atoms): 389 to 412 s each on 60 vCPUs (Intel Xeon).", "r²SCAN+rVV10 relaxation of a slab in our DFT code, 3 runs (84 to 120 atoms): 202 to 619 s each on 16 vCPUs (Intel Xeon).", "r²SCAN+rVV10 single point of a slab in our DFT code, 3 runs (84 to 120 atoms): 101 to 338 s each on 16 vCPUs (Intel Xeon)."]}